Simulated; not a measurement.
{"formula": "Ti2MnCu", "space_group": "P4/mmm", "property": "electric field gradients and quadrupole couplings", "method": {"name": "r²SCAN", "program": "dft", "known_error": "In our tests on 74 crystals, none a known magnet or with a U, 83 quadrupole couplings lay typically 10% from the measured ones, but small ones can be far off, and in four salts with nearly degenerate d orbitals Fe's Mössbauer splittings were mostly 1.6 to 3 times too large."}, "notes": ["The gradients are for atoms at rest. Vzz is the tensor's principal value of largest size. A coupling is the size of eQVzz/h, for the isotope's tabulated quadrupole moment Q (Stone, IAEA, INDC(NDS)-0833, 2021).", "The gradients are those of the magnetic state, whose order, uneven filling of the orbitals or slight distortion can give a site a gradient or an asymmetry that the structure's symmetry forbids. Where it makes a site's atoms differ, the largest is given. An NQR line leaves out the hyperfine field of that order, which would split it.", "The remaining notes are on the crystal's structure and ground state.", "r²SCAN can give a metal moments that are too large, or that the real one lacks, and can choose the wrong order."], "caution": "Some of these results are doubtful; see the notes after them.", "values": {"sites": {"Ti": {"Vzz_1e21_V_per_m2": 2.02, "asymmetry": 0.04, "isotope": "49Ti", "quadrupole_coupling_size_MHz": 12.1, "highest_NQR_line_MHz": 2.59}, "Mn": {"Vzz_1e21_V_per_m2": -1.17, "asymmetry": 0.0, "isotope": "55Mn", "quadrupole_coupling_size_MHz": 9.34, "highest_NQR_line_MHz": 2.8}, "Cu": {"Vzz_1e21_V_per_m2": 0.59, "asymmetry": 0.0, "Vzz_axis": "along c", "isotope": "63Cu", "quadrupole_coupling_size_MHz": 3.15, "highest_NQR_line_MHz": 1.57}}}, "structure": {"cell": {"a": 4.316, "c": 3.088}, "sites": [["Ti", "2e", 0, 0.5, 0.5], ["Mn", "1a", 0, 0, 0], ["Cu", "1c", 0.5, 0.5, 0]], "relaxed_in": "r²SCAN", "starting_structure": "a calculated one from the Alexandria database"}, "ground_state": {"method": "r²SCAN", "program": "dft", "energy_above_hull_meV_per_atom": 71, "magnetic_order": "ferrimagnetic"}, "notes_on_the_results": {"notes": ["By Löwdin's projections, Cu's d orbitals hold 9.65 electrons, and dxy + dx²−y² − (dxz + dyz)/2 − dz² is 0.00, with z along the axis of Vzz. These counts move charge from anions to cations, so they compare only between sites with like neighbours, and to about 0.03 electron. A positive imbalance makes Vzz more positive, but uneven p orbitals, which aren't counted, often outweigh it.", "At Ti and Mn, a coarser mesh of k-points may change the gradient by up to a quarter, or by 0.04 × 10²¹ V/m² where it is small.", "The remaining notes are on the crystal's structure and ground state.", "Another structure of this formula, one from OQMD in space group P4/mmm too but with its atoms arranged differently, lies 56 meV per atom below the crystal."]}, "run_times": {"this_property": ["r²SCAN single point with electric field gradients, 2 runs (4 atoms, spin-polarised): 61 s (6,664 k-points) and 8.0 min (16,900 k-points) on 16 vCPUs (Intel Xeon).", "r²SCAN single point (4 atoms, 3,630 k-points, spin-polarised): 2.5 min on 4 vCPUs (Intel Xeon).", "Together these used 2.6 vCPU-hours."]}}